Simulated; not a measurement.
{"formula": "BaMg2PdGa", "space_group": "P4/mmm", "property": "plasma frequency and Fermi velocity", "method": {"name": "r²SCAN", "program": "The DFT code and BoltzTraP2 26.3.1", "known_error": "In our tests on 28 metals, its plasma frequencies missed the measured ones by 13% in the median and were mostly too high, most of all in the magnets Fe and FeSn, at 1.7 and 2.6 times the measured."}, "notes": ["BoltzTraP2 interpolated the bands from 385 irreducible k-points. The sums over the Fermi surface are at 300 K, without spin–orbit coupling. The plasma frequency is Drude's, unscreened. All electrons are taken to have one mean free path λ, which isn't calculated. Correlations that make electrons heavier are left out.", "These are the figures of the magnetic order that is given, and can change much with that order.", "The remaining notes are on the crystal's structure and ground state.", "r²SCAN can give a metal moments that are too large, or that the real one lacks, and can choose the wrong order."], "structure": {"cell": {"a": 5.104, "c": 4.916}, "sites": [["Ba", "1a", 0, 0, 0], ["Mg", "2e", 0, 0.5, 0.5], ["Pd", "1d", 0.5, 0.5, 0.5], ["Ga", "1c", 0.5, 0.5, 0]], "relaxed_in": "r²SCAN", "starting_structure": "a calculated one from the Alexandria database"}, "values": {"plasma_frequency_eV": 2.76, "rms_fermi_velocity_1e5_m_per_s": 5.0, "resistivity_times_mean_free_path_1e-16_ohm_m2": 35.5, "lowest_plasma_frequency_eV": 2.67, "highest_plasma_frequency_eV": 2.93, "resistivity_times_mean_free_path_along_best_axis_1e-16_ohm_m2": 30.5, "resistivity_times_mean_free_path_along_worst_axis_1e-16_ohm_m2": 38.6, "spin_polarisation_of_current_percent": 24}, "ground_state": {"method": "r²SCAN", "program": "dft", "energy_above_hull_meV_per_atom": 99, "magnetic_order": "ferromagnetic"}, "notes_on_the_results": {"notes": ["The plasma frequency is 2.67 eV in the ab plane and 2.93 along c, with a root mean square of 2.76.", "The resistivity times λ is 38.6 × 10⁻¹⁶ Ω m² in the ab plane and 30.5 along c, with a harmonic mean of 35.5.", "The mean plasma frequency is 2.17 eV for the majority spin and 1.70 eV for the minority spin, which add in squares. In these sums the two spins have 0.16 and 0.14 states per eV and atom, with root-mean-square velocities of 5.44 and 4.46 × 10⁵ m/s. With one relaxation time, the current's spin polarisation is 24%, in favour of the majority spin."]}, "run_times": {"this_property": ["r²SCAN single point with band energies (5 atoms, 686 k-points, bands at 70 k-points, spin-polarised): 26 s on 4 vCPUs (AMD EPYC).", "r²SCAN single point with band energies, 4 runs (5 atoms, 686 k-points, spin-polarised): from 12 s (bands at 385 k-points) to 16 s (bands at 320 k-points) on 16 vCPUs (AMD EPYC), summing to 58 s.", "BoltzTraP2, band interpolation and Boltzmann transport, 3 runs (5 atoms, 9 bands): from 7 s (385 irreducible k-points) to 8 s (164 irreducible k-points) on 4 vCPUs (Intel Xeon), summing to 23 s.", "Together these used 19 vCPU-minutes."]}}